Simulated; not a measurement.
{"formula": "Al(OH)2At·2H2O", "space_group": "C2/c", "property": "lattice thermal conductivity", "of": {"temperature_K": 600}, "method": {"name": "the phonons' Boltzmann equation with three-phonon, four-phonon and isotope scattering, and wave-like tunnelling between branches, on forces from r²SCAN+rVV10", "program": "The DFT code, phono3py 4.13 and FourPhonon 1.3, with our own scripts for the force constants", "known_error": "In our tests near 300 K, some in PBEsol, crystals that were too anharmonic for this method or had imaginary modes came out at 0.3 to 4 times the measured value."}, "notes": ["The crystal is taken as perfectly ordered, and any mixing of its elements on one kind of site, as in a solid solution, would usually lower the conductivity, and greatly if their masses differ widely.", "An element's sites are numbered in the order in which the structure lists them.", "At is taken as one isotope, and the defects that radioactive decay leaves in a real crystal, which lower its conductivity, are left out.", "Wavevectors q are in the reciprocal axes of the conventional cell.", "The vibrations are calculated without spin–orbit coupling, which can shift them with such heavy atoms.", "The remaining notes are on the crystal's structure and ground state.", "Nearly all the compounds of At from which the hull is built are copies of like elements' compounds, so a missing competing phase is likelier than usual.", "Spin–orbit coupling, left out unless a result names it, is strong in At. In our r²SCAN tests it raised four astatides' formation energies by 0.2 eV per At atom, lowered KAtF₄'s by as much, and narrowed the astatides' gaps by up to 0.9 eV.", "The gap in r²SCAN+rVV10 is typically 20 to 30% too narrow, by our tests.", "With spin–orbit coupling a gap in r²SCAN+rVV10 is usually too narrow, so it needn't be nearer the real one than the gap without."], "caution": "Some of these results are doubtful; see the notes after them.", "structure": {"cell": {"a": 9.721, "b": 13.589, "c": 5.179, "beta": 121.34}, "sites": [["Al", "4e", 0, 0.0484, 0.25], ["O", "8f", 0.119, 0.0392, 0.6668], ["O", "8f", 0.1364, 0.1588, 0.2749], ["H", "8f", 0.0894, 0.2109, 0.1211], ["H", "8f", 0.2182, 0.0719, 0.8081], ["H", "8f", 0.2412, 0.1443, 0.3007], ["At", "4e", 0, 0.6439, 0.25]], "relaxed_in": "r²SCAN+rVV10", "starting_structure": "a guess, made by putting other elements into another crystal's structure, with its cell estimated from like compounds, by learned potentials and a fit to DFT's volumes"}, "values": {"conductivity_W_per_m_K": null}, "ground_state": {"method": "r²SCAN+rVV10", "program": "dft", "energy_above_hull_meV_per_atom": 0, "magnetic_order": "none"}, "notes_on_the_results": {"notes": ["The conductivity isn't settled, since the calculation gives its phonons a mean width of 87.2% of their frequencies, counting none as over 100%, which is too wide for the method, whose limit is 8%. That width may be the method's error, since the crystal has stiff bonds, with phonons up to 3738 cm⁻¹, and where such bonds swing, as in a molecular ion, this method can overstate four-phonon scattering. Without four-phonon scattering, whose calculated rates are unsure once they are so high, the mean width would be 6.2%. The fitted force constants give no imaginary phonon.", "Much of the heat would pass by tunnelling between modes, which this method overestimates in a crystal of weakly bound layers, chains or molecules. The solution itself came to 2.19 W/(m K), as a mean over directions. That and the figures below may be far off, and count as no values. In our tests, crystals that were too anharmonic mostly came out at 0.4 to 0.9 times their measured conductivities, but CuI at 4 times. The force constants were fitted to the forces in 70 randomly displaced supercells, with Born charges found by perturbation theory with r²SCAN.", "By direction, the solution came to 2.84 W/(m K) along a, 1.85 along b and 1.39 along c, and its principal values are 1.39, 1.85 and 3.34. The lowest lies 1° from c. The lowest isn't settled, since much of it is tunnelling between modes, which this method overestimates across weakly bound layers or chains. The middle principal value, 1.85, may be too high, since 98% of it is tunnelling between modes, which this method overestimates across weakly bound chains or molecules.", "The heat capacity is 2.46 MJ/(m³ K). In displacements as large as classical thermal motion's, the cubic forces are 25% of the harmonic ones. The strongest bonds set that figure, which says little of a loosely held atom. Over all the modes, most of which carry little heat, the phonons' widths are on average 87.2% of their frequencies, and would be 6.2% without four-phonon scattering. Four-phonon collisions make 81% of the scattering of those that carry the heat.", "Half of the heat is carried by phonons below 30 cm⁻¹, and nine tenths below 111, in a spectrum that reaches 3738 and whose widest gap runs from 1631 to 3371. Half is carried by free paths of over 0.84 nm, in modes that hold 0.84% of the heat capacity. Half is carried by phonons that are faster than 1.4 km/s, and half by those that live longer than 0.69 ps. These medians follow whichever modes still carry the heat, so more scattering can raise them.", "By frequency, in steps of 20 cm⁻¹ from zero, the shares of the heat are 28, 32, 19, 2, 4, 7, 1 and 1%, with 5% above 160. By branch, counted from the lowest at each wavevector, the first 6 carry 32, 15, 10, 4, 14 and 5%, and the other 66 together 21%.", "These are the 8 modes with the largest shares of the heat on this mesh of 270 wavevectors, each with its number of equivalent wavevectors, its frequency, speed and lifetime, and their joint share: branch 1 at q = (0, 1/3, 0), ×2, 8 cm⁻¹, 1.1 km/s, 12 ps, 6.2%; branch 3 at q = (0, 1/3, 0), ×2, 21 cm⁻¹, 2.3 km/s, 2.5 ps, 5.2%; branch 1 at q = (1/5, 1/3, −1/9), ×4, 18 cm⁻¹, 1.7 km/s, 1.7 ps, 3.3%; branch 1 at q = (1/5, 1/3, 0), ×4, 15 cm⁻¹, 1.8 km/s, 1.2 ps, 2.5%; branch 1 at q = (1/5, 0, −1/9), ×2, 13 cm⁻¹, 1.8 km/s, 2.0 ps, 2.2%; branch 2 at q = (0, 1/3, 0), ×2, 17 cm⁻¹, 1.9 km/s, 1.3 ps, 2.0%; branch 2 at q = (1/5, 1/3, −1/9), ×4, 21 cm⁻¹, 1.8 km/s, 0.89 ps, 1.9%; branch 2 at q = (0, 0, 1/9), ×2, 16 cm⁻¹, 2.4 km/s, 0.94 ps, 1.9%. The modes nearest Γ also stand for the longer waves that the mesh misses, so their shares, and those of the lowest frequencies, depend on the mesh. The four-phonon rates are sampled at random, so the lifetime and share of a mode that is scattered mostly that way can be far off.", "It would be 29% higher without four-phonon scattering, the same with one isotope of each element, and the same by relaxation times, which treat every collision as resisting the flow. Tunnelling between modes gives 98% of it, or 2.1 W/(m K), which is left out of the shares of the heat above. In grains of 100 nm, whose walls scatter every phonon, it is 2.19 W/(m K), or 100% as much. That includes 2.1 W/(m K) of tunnelling, which was calculated again with the walls' scattering added to the modes' widths. Of the heat in those grains, tunnelling aside, half is carried below 30 cm⁻¹ and nine tenths below 112, and the lowest three branches carry 56%. Tunnelling isn't calculated again for the mean values without four-phonon scattering and with one isotope of each element, but is held at 2.1 W/(m K).", "By the fitted force constants, the lowest optical mode at Γ is 23 cm⁻¹, moving the atoms mostly along c, with 90% of its kinetic energy on At; and the lowest mode of the waves that double the cell, at q = (1/2, 1/2, 0), is 20 cm⁻¹, with 70% of its kinetic energy on At and 20% on O (10% on O2). Under 40 cm⁻¹ the fit can be off by tens of cm⁻¹, and can hide a weak instability. A mode can be low because its atoms are heavy, so these shares needn't show which atom is held most loosely.", "At 600 K its phonons are strongly damped. Heat then also shifts their frequencies, which is left out, and can change the value by a third or more. The widths and the four-phonon share may be too high, and the conductivity too low, since the crystal has stiff bonds, with phonons up to 3738 cm⁻¹, and where such bonds swing, as in a molecular ion, this method can overstate four-phonon scattering. Hydrogen's zero-point motion is large, and its effect on the force constants is left out. In our test, r²SCAN gave LiH 1.5 times its measured conductivity, and NaH 3 times a pressed pellet's.", "In its harmonic spectrum, by frozen waves, a mode at Γ or on the zone's boundary is too soft, beside the calculation's noise, to be sure of its frequency or that it's real."]}, "run_times": {"this_property": ["Drawing of randomly displaced supercells: 3 s on 4 vCPUs (Intel Xeon).", "r²SCAN+rVV10 single point, 74 runs: from 26 s (72 atoms, 4 k-points) to 1.9 min (120 atoms, 2×2×2 k-mesh) on 16 vCPUs (Intel Xeon), summing to 75 min.", "r²SCAN DFPT permittivity and Born charges with their ground state (24 atoms, 45 k-points, 96-point k-mesh for the field's response in a reduced basis, 288-point k-mesh for the sum of the electric susceptibility): 2.5 min on 16 vCPUs (Intel Xeon).", "phono3py and FourPhonon, phonon Boltzmann transport with three-phonon scattering and randomly sampled four-phonon processes, after a fit of force constants to given forces (24 atoms, 270 three-phonon q-points): 8.0 min on 16 vCPUs (AMD EPYC).", "Together these used 23 vCPU-hours."]}}